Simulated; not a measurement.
{"material": "Al₀.₄₃₇₅Ga₀.₅₆₂₅N/Al₀.₆₂₅Ga₀.₃₇₅N on AlN(0001)", "family": "junctions of wurtzite nitrides and oxides", "design": {"substrate": "AlN", "face": "0001", "first": "Al0.4375Ga0.5625N", "second": "Al0.625Ga0.375N"}, "junction": "Al₀.₄₃₇₅Ga₀.₅₆₂₅N/Al₀.₆₂₅Ga₀.₃₇₅N on AlN(0001)", "substrate": "AlN", "face": "0001", "method": "VASP. Each layer is strained to the substrate's lattice and relaxed in r²SCAN+rVV10. Its band edges are HSE06's, plus the shift that spin–orbit coupling gives the valence edge in r²SCAN. A superlattice of the two, relaxed in r²SCAN, lines them up. An alloy's conduction edge is the centre of its lowest unfolded valley.", "check_against_measurements": {"summary": "Against ten measured wurtzite junctions, all with GaN or ZnO as one side, changes in the barrier for holes were worse than predicting none. That comes from ScAlN on GaN, which missed a second-hand value (Jin et al., 2020, as quoted by Lonergan et al., 2026) by 0.79 eV. Our DFT code gives the same barrier within 0.01, and the cause is unchecked. Scandium was left out of these rules after that was seen. The other nine missed by 0.07 on average, where their measured barriers average only 0.11 and none is over 0.25, so they miss the bar too. Of four barriers for electrons, two came out at about half the measured value, and one at over twice it. Larger barriers are unchecked, and the gaps weren't scored.", "properties": {"barrier for electrons": {"bar": "missed, with only four measured junctions against the six needed, which were 0.18 eV off on barriers that average 0.33", "least_change_taken_as_resolved": "0.35 eV"}, "barrier for holes": {"bar": "missed, with an error in a change of 0.25 eV, or 0.09 without one junction with scandium, where predicting no change has 0.17 and the bar is half of that", "least_change_taken_as_resolved": "0.35 eV"}}, "failed": {"barrier for holes, counting one junction with scandium, which was then left out of the family": "an error in a change of 0.25 eV, against a bar of 0.09 and 0.17 for predicting no change"}}, "limits": "The atoms are at rest and the interfaces abrupt. Each layer is taken as coherent and uniform, whether or not it could be grown so. This method's gaps are mostly too small, by up to about 0.3 eV in cubic III–V compounds, 0.5 in cubic II–VI ones and 0.9 in ZnO, so it can close a narrow gap that is really open. On this polar face the layers' polarisation gives them fields. The barriers are the steps at the interfaces, without those. An alloy's small cell can split its top valence bands without any strain, which lifts its valence edge. The small cell also mixes the valleys, so the conduction edge can lie 0.3 eV above the cell's lowest level, and is then uncertain by about 0.1. The line-up is the mean over two cuts of the alloy's cell, of which the first is shown.", "definition": "A barrier is the step in energy that a carrier meets in passing from the first layer into the second, as the mean of the superlattice's two interfaces. For electrons it is the second layer's conduction edge less the first's, and for holes the first layer's valence edge less the second's.", "barriers_eV": {"HSE06": {"electrons": 0.274, "holes": 0.153}, "HSE06 with spin–orbit coupling": {"electrons": 0.274, "holes": 0.154}}, "alignment_as_calculated": "of type I, with both carriers in the first layer, though its smaller barrier is near enough to zero for the method's error to change the type", "fields_along_0001_in_the_superlattices_layers_MV_per_cm": [-1.3, 1.0], "first_layer": {"material": "Al0.4375Ga0.5625N", "cell": "one special quasirandom structure of 32 atoms", "unstrained_a_by_Vegards_law_A": 3.147, "mean_strain_in_plane_percent": -1.43, "strain_along_growth_axis_percent": 0.86, "mean_tensile_stress_in_plane_GPa": -6.8, "mean_bond_lengths_A": {"Al–N": 1.88, "Ga–N": 1.931}, "band_gap_eV": {"HSE06": 4.265, "HSE06 with spin–orbit coupling": 4.265}, "HSE06_valleys_above_conduction_edge_eV": {"Γ": [0.0], "U": [1.43, 1.43, 1.43], "K": [1.84], "M": [2.42, 2.45, 2.43]}, "r2SCAN_splitting_of_top_two_valence_bands_by_strain_and_the_cells_low_symmetry_eV": 0.019, "structure_before_relaxing": {"cell_A": [[6.204, 0.0, 0.0], [-3.102, 5.373, 0.0], [0.0, 0.0, 10.266]], "symbols": ["Al", "N", "Al", "N", "Ga", "N", "Ga", "N", "Al", "N", "Al", "N", "Ga", "N", "Ga", "N", "Ga", "N", "Ga", "N", "Al", "N", "Ga", "N", "Ga", "N", "Al", "N", "Ga", "N", "Al", "N"], "positions_A": [[-0.0, 1.791, 1.283], [-0.0, 1.791, 3.208], [1.551, 0.895, 3.85], [1.551, 0.895, 0.642], [-0.0, 1.791, 6.416], [-0.0, 1.791, 8.341], [1.551, 0.895, 8.983], [1.551, 0.895, 5.775], [-1.551, 4.477, 1.283], [-1.551, 4.477, 3.208], [-0.0, 3.582, 3.85], [-0.0, 3.582, 0.642], [-1.551, 4.477, 6.416], [-1.551, 4.477, 8.341], [-0.0, 3.582, 8.983], [-0.0, 3.582, 5.775], [3.102, 1.791, 1.283], [3.102, 1.791, 3.208], [4.653, 0.895, 3.85], [4.653, 0.895, 0.642], [3.102, 1.791, 6.416], [3.102, 1.791, 8.341], [4.653, 0.895, 8.983], [4.653, 0.895, 5.775], [1.551, 4.477, 1.283], [1.551, 4.477, 3.208], [3.102, 3.582, 3.85], [3.102, 3.582, 0.642], [1.551, 4.477, 6.416], [1.551, 4.477, 8.341], [3.102, 3.582, 8.983], [3.102, 3.582, 5.775]]}, "structure_after_relaxing": {"cell_A": [[6.204, 0.0, 0.0], [-3.102, 5.373, 0.0], [0.0, 0.0, 10.266]], "symbols": ["Al", "N", "Al", "N", "Ga", "N", "Ga", "N", "Al", "N", "Al", "N", "Ga", "N", "Ga", "N", "Ga", "N", "Ga", "N", "Al", "N", "Ga", "N", "Ga", "N", "Al", "N", "Ga", "N", "Al", "N"], "positions_A": [[0.005, 1.791, 1.303], [0.034, 1.807, 3.194], [1.549, 0.892, 3.833], [1.519, 0.875, 0.686], [0.009, 1.795, 6.4], [0.004, 1.795, 8.335], [1.555, 0.895, 8.999], [1.586, 0.912, 5.727], [-1.558, 4.476, 1.301], [-1.557, 4.477, 3.206], [-0.006, 3.58, 3.819], [-0.035, 3.564, 0.699], [-1.551, 4.477, 6.401], [-1.583, 4.459, 8.347], [-0.006, 3.583, 9.014], [-0.003, 3.583, 5.703], [3.1, 1.8, 1.299], [3.069, 1.814, 3.239], [4.655, 0.899, 3.855], [4.686, 0.917, 0.667], [3.093, 1.796, 6.402], [3.094, 1.831, 8.302], [4.646, 0.901, 8.983], [4.619, 0.913, 5.798], [1.562, 4.473, 1.297], [1.558, 4.439, 3.243], [3.109, 3.583, 3.849], [3.141, 3.601, 0.603], [1.551, 4.466, 6.41], [1.579, 4.454, 8.363], [3.105, 3.577, 8.979], [3.104, 3.543, 5.734]]}}, "second_layer": {"material": "Al0.625Ga0.375N", "cell": "one special quasirandom structure of 32 atoms", "unstrained_a_by_Vegards_law_A": 3.132, "mean_strain_in_plane_percent": -0.96, "strain_along_growth_axis_percent": 0.65, "mean_tensile_stress_in_plane_GPa": -4.4, "mean_bond_lengths_A": {"Al–N": 1.884, "Ga–N": 1.933}, "band_gap_eV": {"HSE06": 4.692, "HSE06 with spin–orbit coupling": 4.692}, "HSE06_valleys_above_conduction_edge_eV": {"Γ": [0.0], "U": [1.19, 1.21, 1.19], "K": [1.5], "M": [2.11, 2.19, 2.11]}, "r2SCAN_splitting_of_top_two_valence_bands_by_strain_and_the_cells_low_symmetry_eV": 0.086, "structure_before_relaxing": {"cell_A": [[6.204, 0.0, 0.0], [-3.102, 5.373, 0.0], [0.0, 0.0, 10.156]], "symbols": ["Al", "N", "Al", "N", "Al", "N", "Ga", "N", "Al", "N", "Ga", "N", "Ga", "N", "Al", "N", "Al", "N", "Al", "N", "Al", "N", "Ga", "N", "Al", "N", "Ga", "N", "Ga", "N", "Al", "N"], "positions_A": [[-0.0, 1.791, 1.27], [-0.0, 1.791, 3.174], [1.551, 0.895, 3.809], [1.551, 0.895, 0.635], [-0.0, 1.791, 6.348], [-0.0, 1.791, 8.252], [1.551, 0.895, 8.887], [1.551, 0.895, 5.713], [-1.551, 4.477, 1.27], [-1.551, 4.477, 3.174], [-0.0, 3.582, 3.809], [-0.0, 3.582, 0.635], [-1.551, 4.477, 6.348], [-1.551, 4.477, 8.252], [-0.0, 3.582, 8.887], [-0.0, 3.582, 5.713], [3.102, 1.791, 1.27], [3.102, 1.791, 3.174], [4.653, 0.895, 3.809], [4.653, 0.895, 0.635], [3.102, 1.791, 6.348], [3.102, 1.791, 8.252], [4.653, 0.895, 8.887], [4.653, 0.895, 5.713], [1.551, 4.477, 1.27], [1.551, 4.477, 3.174], [3.102, 3.582, 3.809], [3.102, 3.582, 0.635], [1.551, 4.477, 6.348], [1.551, 4.477, 8.252], [3.102, 3.582, 8.887], [3.102, 3.582, 5.713]]}, "structure_after_relaxing": {"cell_A": [[6.204, 0.0, 0.0], [-3.102, 5.373, 0.0], [0.0, 0.0, 10.164]], "symbols": ["Al", "N", "Al", "N", "Al", "N", "Ga", "N", "Al", "N", "Ga", "N", "Ga", "N", "Al", "N", "Al", "N", "Al", "N", "Al", "N", "Ga", "N", "Al", "N", "Ga", "N", "Ga", "N", "Al", "N"], "positions_A": [[0.0, 1.791, 1.277], [0.0, 1.751, 3.165], [1.551, 0.898, 3.792], [1.551, 0.901, 0.69], [-0.0, 1.784, 6.332], [-0.0, 1.829, 8.224], [1.551, 0.906, 8.906], [1.551, 0.931, 5.697], [-1.551, 4.474, 1.25], [-1.551, 4.517, 3.137], [-0.0, 3.582, 3.792], [0.0, 3.573, 0.646], [-1.551, 4.483, 6.366], [-1.551, 4.441, 8.319], [0.0, 3.573, 8.91], [0.0, 3.547, 5.73], [3.102, 1.791, 1.277], [3.102, 1.751, 3.165], [4.653, 0.898, 3.792], [4.653, 0.901, 0.69], [3.102, 1.784, 6.332], [3.102, 1.829, 8.224], [4.653, 0.906, 8.906], [4.653, 0.931, 5.697], [1.551, 4.474, 1.25], [1.551, 4.517, 3.137], [3.102, 3.582, 3.792], [3.102, 3.573, 0.646], [1.551, 4.483, 6.366], [1.551, 4.441, 8.319], [3.102, 3.573, 8.91], [3.102, 3.547, 5.73]]}}, "superlattice_before_relaxing": {"cell_A": [[6.204, 0.0, 0.0], [-3.102, 5.373, 0.0], [0.0, 0.0, 30.645]], "symbols": ["Al", "N", "Al", "N", "Ga", "N", "Ga", "N", "Al", "N", "Al", "N", "Ga", "N", "Ga", "N", "Ga", "N", "Ga", "N", "Al", "N", "Ga", "N", "Ga", "N", "Al", "N", "Ga", "N", "Al", "N", "Al", "N", "Al", "N", "Al", "N", "Al", "N", "Ga", "N", "Ga", "N", "Ga", "N", "Al", "N", "Al", "N", "Al", "N", "Al", "N", "Ga", "N", "Al", "N", "Ga", "N", "Ga", "N", "Al", "N", "Al", "N", "Al", "N", "Al", "N", "Ga", "N", "Al", "N", "Ga", "N", "Ga", "N", "Al", "N", "Al", "N", "Al", "N", "Al", "N", "Ga", "N", "Al", "N", "Al", "N", "Al", "N", "Ga", "N"], "positions_A": [[0.005, 1.791, 1.303], [0.034, 1.807, 3.194], [1.549, 0.892, 3.833], [1.519, 0.875, 0.686], [0.009, 1.795, 6.4], [0.004, 1.795, 8.335], [1.555, 0.895, 8.999], [1.586, 0.912, 5.727], [-1.558, 4.476, 1.301], [-1.557, 4.477, 3.206], [-0.006, 3.58, 3.819], [-0.035, 3.564, 0.699], [-1.551, 4.477, 6.401], [-1.583, 4.459, 8.347], [-0.006, 3.583, 9.014], [-0.003, 3.583, 5.703], [3.1, 1.8, 1.299], [3.069, 1.814, 3.239], [4.655, 0.899, 3.855], [4.686, 0.917, 0.667], [3.093, 1.796, 6.402], [3.094, 1.831, 8.302], [4.646, 0.901, 8.983], [4.619, 0.913, 5.798], [1.562, 4.473, 1.297], [1.558, 4.439, 3.243], [3.109, 3.583, 3.849], [3.141, 3.601, 0.603], [1.551, 4.466, 6.41], [1.579, 4.454, 8.363], [3.105, 3.577, 8.979], [3.104, 3.543, 5.734], [0.005, 1.791, 11.569], [0.034, 1.807, 13.46], [1.549, 0.892, 14.099], [1.519, 0.875, 10.952], [-1.558, 4.476, 11.567], [-1.557, 4.477, 13.472], [-0.006, 3.58, 14.085], [-0.035, 3.564, 10.965], [3.1, 1.8, 11.565], [3.069, 1.814, 13.505], [4.655, 0.899, 14.121], [4.686, 0.917, 10.933], [1.562, 4.473, 11.563], [1.558, 4.439, 13.509], [3.109, 3.583, 14.115], [3.141, 3.601, 10.869], [0.0, 1.791, 16.676], [0.0, 1.751, 18.564], [1.551, 0.898, 19.191], [1.551, 0.901, 16.089], [0.0, 1.784, 21.731], [0.0, 1.829, 23.623], [1.551, 0.906, 24.305], [1.551, 0.931, 21.096], [-1.551, 4.474, 16.649], [-1.551, 4.517, 18.536], [-0.0, 3.582, 19.191], [0.0, 3.573, 16.045], [-1.551, 4.483, 21.765], [-1.551, 4.441, 23.718], [0.0, 3.573, 24.309], [0.0, 3.547, 21.129], [3.102, 1.791, 16.676], [3.102, 1.751, 18.564], [4.653, 0.898, 19.191], [4.653, 0.901, 16.089], [3.102, 1.784, 21.731], [3.102, 1.829, 23.623], [4.653, 0.906, 24.305], [4.653, 0.931, 21.096], [1.551, 4.474, 16.649], [1.551, 4.517, 18.536], [3.102, 3.582, 19.191], [3.102, 3.573, 16.045], [1.551, 4.483, 21.765], [1.551, 4.441, 23.718], [3.102, 3.573, 24.309], [3.102, 3.547, 21.129], [0.0, 1.791, 26.84], [0.0, 1.751, 28.728], [1.551, 0.898, 29.355], [1.551, 0.901, 26.253], [-1.551, 4.474, 26.813], [-1.551, 4.517, 28.7], [-0.0, 3.582, 29.355], [0.0, 3.573, 26.209], [3.102, 1.791, 26.84], [3.102, 1.751, 28.728], [4.653, 0.898, 29.355], [4.653, 0.901, 26.253], [1.551, 4.474, 26.813], [1.551, 4.517, 28.7], [3.102, 3.582, 29.355], [3.102, 3.573, 26.209]]}, "superlattice_after_relaxing": {"cell_A": [[6.204, 0.0, 0.0], [-3.102, 5.373, 0.0], [0.0, 0.0, 30.645]], "symbols": ["Al", "N", "Al", "N", "Ga", "N", "Ga", "N", "Al", "N", "Al", "N", "Ga", "N", "Ga", "N", "Ga", "N", "Ga", "N", "Al", "N", "Ga", "N", "Ga", "N", "Al", "N", "Ga", "N", "Al", "N", "Al", "N", "Al", "N", "Al", "N", "Al", "N", "Ga", "N", "Ga", "N", "Ga", "N", "Al", "N", "Al", "N", "Al", "N", "Al", "N", "Ga", "N", "Al", "N", "Ga", "N", "Ga", "N", "Al", "N", "Al", "N", "Al", "N", "Al", "N", "Ga", "N", "Al", "N", "Ga", "N", "Ga", "N", "Al", "N", "Al", "N", "Al", "N", "Al", "N", "Ga", "N", "Al", "N", "Al", "N", "Al", "N", "Ga", "N"], "positions_A": [[0.004, 1.783, 1.276], [0.034, 1.804, 3.18], [1.549, 0.892, 3.83], [1.515, 0.87, 0.624], [0.01, 1.794, 6.405], [0.005, 1.795, 8.347], [1.556, 0.894, 9.01], [1.586, 0.913, 5.729], [-1.551, 4.486, 1.297], [-1.553, 4.481, 3.205], [-0.006, 3.578, 3.815], [-0.036, 3.564, 0.69], [-1.552, 4.476, 6.399], [-1.583, 4.459, 8.354], [-0.006, 3.584, 9.023], [-0.002, 3.581, 5.705], [3.099, 1.782, 1.278], [3.069, 1.807, 3.227], [4.656, 0.9, 3.856], [4.688, 0.913, 0.611], [3.093, 1.797, 6.404], [3.095, 1.832, 8.312], [4.646, 0.901, 8.995], [4.62, 0.914, 5.804], [1.552, 4.482, 1.298], [1.554, 4.442, 3.245], [3.11, 3.581, 3.835], [3.139, 3.603, 0.663], [1.553, 4.464, 6.412], [1.581, 4.454, 8.373], [3.106, 3.577, 8.991], [3.104, 3.541, 5.729], [0.006, 1.794, 11.585], [0.037, 1.812, 13.479], [1.546, 0.893, 14.12], [1.52, 0.875, 10.973], [-1.556, 4.475, 11.587], [-1.554, 4.476, 13.5], [-0.005, 3.579, 14.123], [-0.035, 3.565, 10.981], [3.101, 1.801, 11.587], [3.07, 1.816, 13.536], [4.661, 0.901, 14.141], [4.686, 0.917, 10.953], [1.561, 4.472, 11.584], [1.557, 4.437, 13.537], [3.11, 3.586, 14.145], [3.142, 3.602, 10.889], [0.008, 1.791, 16.65], [0.004, 1.752, 18.543], [1.551, 0.9, 19.18], [1.549, 0.897, 16.016], [-0.001, 1.785, 21.722], [-0.001, 1.828, 23.617], [1.551, 0.907, 24.304], [1.551, 0.932, 21.086], [-1.549, 4.483, 16.633], [-1.55, 4.523, 18.521], [-0.001, 3.583, 19.178], [-0.002, 3.579, 16.026], [-1.552, 4.483, 21.758], [-1.552, 4.44, 23.714], [-0.0, 3.572, 24.306], [-0.001, 3.548, 21.119], [3.095, 1.789, 16.647], [3.098, 1.751, 18.541], [4.653, 0.901, 19.171], [4.656, 0.899, 16.084], [3.103, 1.786, 21.722], [3.102, 1.829, 23.617], [4.652, 0.906, 24.306], [4.653, 0.933, 21.08], [1.55, 4.475, 16.64], [1.55, 4.517, 18.525], [3.103, 3.582, 19.174], [3.105, 3.581, 16.039], [1.551, 4.484, 21.755], [1.551, 4.441, 23.713], [3.101, 3.572, 24.309], [3.102, 3.548, 21.116], [0.0, 1.793, 26.845], [0.001, 1.754, 28.736], [1.546, 0.891, 29.364], [1.551, 0.901, 26.255], [-1.551, 4.472, 26.814], [-1.549, 4.515, 28.699], [-0.005, 3.581, 29.379], [-0.0, 3.572, 26.207], [3.1, 1.791, 26.85], [3.099, 1.75, 28.745], [4.655, 0.895, 29.36], [4.652, 0.9, 26.26], [1.549, 4.471, 26.82], [1.547, 4.512, 28.711], [3.105, 3.585, 29.368], [3.1, 3.571, 26.211]]}, "run_times": ["r²SCAN+rVV10 relaxation of a strained layer in VASP, 2 runs (32 atoms): 875 to 1,383 s each on 16 vCPUs (Intel Xeon).", "r²SCAN and HSE06 levels of a strained layer in VASP, 2 runs (32 atoms): 1,803 to 2,197 s each on 16 vCPUs (AMD EPYC).", "r²SCAN levels of a strained layer, without and with spin–orbit coupling, in VASP, 2 runs (32 atoms): 700 to 943 s each on 16 vCPUs (AMD EPYC, Intel Xeon).", "r²SCAN relaxation of the superlattice in VASP, 2 runs (96 atoms): 844 to 1,288 s each on 60 vCPUs (AMD EPYC, Intel Xeon)."]}